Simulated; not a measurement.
{"formula": "CsOH·2H2O", "space_group": "Pca2_1", "property": "point defect", "of": {"defect": "interstitial Cs"}, "method": {"name": "HSE06 supercell at one k-point, with the atoms held where r²SCAN left them after a search in PBEsol, and corrected for its size", "program": "VASP 6.6.1, with our DFT code for the band gap and the permittivities, and pydefect 0.10.1 for the correction"}, "notes": ["Charges from +1 to −1 were calculated, in a supercell of 144 atoms whose images lie 11.3 Å apart. There, at one mean-value k-point, away from Γ, VASP relaxed eight defect structures with PBEsol, and then, with r²SCAN, the best at each charge that the defect held. A relaxation stops, often at its first step in the second functional, once it is predicted to gain under 4 meV more in the first or 8 meV in the second, and that gain is counted. One that runs out of steps may have up to 50 meV left. The size correction (after Kumagai and Oba) uses a static permittivity of 6.6 to 10.0 by axis.", "Only its likeliest places were calculated, so a lower one may have been missed. Only the nearest neighbours are listed, so longer bonds may be left out.", "The remaining notes are on the crystal's structure and ground state.", "The gap in r²SCAN is typically 20 to 30% too narrow, by our tests."], "caution": "Some of these results are doubtful; see the notes after them.", "values": {"host_band_gap_eV": 6.43, "stable_charges": [1, 0], "transition_levels": [{"charges": "+1/0", "above_valence_band_eV": 6.34, "below_conduction_band_eV": 0.09, "kind": "shallow donor"}]}, "structure": {"cell": {"a": 13.205, "b": 6.745, "c": 9.038}, "sites": [["Cs", "4a", 0.0797, 0.0623, 0], ["Cs", "4a", 0.154, 0.4028, 0.3882], ["O", "4a", 0.0093, 0.3114, 0.6728], ["O", "4a", 0.0597, 0.6843, 0.7395], ["O", "4a", 0.1255, 0.5251, 0.0047], ["O", "4a", 0.1448, 0.8955, 0.3614], ["O", "4a", 0.197, 0.1921, 0.6934], ["O", "4a", 0.2287, 0.8069, 0.6252], ["H", "4a", 0.0341, 0.7507, 0.2454], ["H", "4a", 0.0439, 0.5447, 0.7108], ["H", "4a", 0.0719, 0.5864, 0.0708], ["H", "4a", 0.108, 0.5795, 0.9071], ["H", "4a", 0.1267, 0.7213, 0.692], ["H", "4a", 0.1232, 0.2265, 0.686], ["H", "4a", 0.1777, 0.8663, 0.4588], ["H", "4a", 0.1962, 0.8669, 0.2844], ["H", "4a", 0.2051, 0.0529, 0.6644], ["H", "4a", 0.2246, 0.707, 0.0889]], "relaxed_in": "r²SCAN", "starting_structure": "a measured one from the Crystallography Open Database"}, "ground_state": {"method": "r²SCAN", "program": "our DFT code", "energy_above_hull_meV_per_atom": 0, "magnetic_order": "none"}, "notes_on_the_results": {"notes": ["VASP then ran HSE06 on two of the defect's structures and on the perfect cell, with the atoms held. Those are the states that were stable in r²SCAN or might become so, and the hybrid hasn't tested any other charge. The valence-band top is the perfect cell's highest level, moved by r²SCAN's step from its k-point to the true top, and the gap of 6.4 eV is HSE06's by our DFT code.", "As the Fermi level rises through the gap, the defect's charge goes from +1 to 0. (+1/0) is shallow: no deeper state of its electron was found, and a hydrogen-like model with a calculated band mass of 0.44 free-electron masses binds it by roughly 0.093 eV. No negative state was found to be stable in the gap.", "Counting from the valence-band top, the study from r²SCAN's energies, in the same gap, has (+1/0) at 6.31 eV.", "At a charge of +1, it has 10 H at 2.70 to 3.55 Å, 6 O at 2.90 to 3.22 Å and 3 Cs at 3.57 to 3.66 Å, and one O atom has moved 1.8 Å away from it.", "At a charge of −1 at least one starting structure didn't settle, or rearranged the whole cell, and is left out.", "A shallow level's depth isn't the hybrid's own, since the model takes its mass and permittivity from the study in r²SCAN. HSE06 often makes so wide a gap too narrow, by a few tenths of an eV or, in the widest, by over 2 eV, so levels may lie further from one edge or both than is given, and one just inside the true gap may be missed."], "on_the_method": {"known_error": "This sort of defect wasn't checked systematically, but donors' levels deeper than 0.1 eV were 0.3 eV from measured ones on average, and anion vacancies' 0.5 eV."}}, "run_times": {"this_property": ["Our DFT code, r²SCAN single point (72 atoms, 12 k-points): 23 s on 16 vCPUs (Intel Xeon).", "Our DFT code, HSE06 single point (72 atoms, 8 k-points): 76 s on 32 vCPUs (AMD EPYC).", "Our DFT code, r²SCAN single point with band energies (72 atoms, 32 k-points, bands at 4 k-points): 21 s on 16 vCPUs (Intel Xeon).", "Our DFT code, r²SCAN DFPT Γ-point phonons, permittivity and Born charges with their ground state (72 atoms, 12 k-points, further k-points of its own for the field's response): 4.8 min on 16 vCPUs (Intel Xeon).", "pydefect, finite-size charge corrections, 12 runs: 2 to 4 s each on 4 vCPUs (AMD EPYC), summing to 33 s.", "Its runs, timed or not, include those on the perfect crystal, and the semilocal search for the defect's structures."]}}